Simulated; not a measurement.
{"formula": "Ca2SiO4", "space_group": "Pnma", "property": "point defect", "of": {"defect": "F on O's site", "site": ["O", "4c", 0.0391, 0.25, 0.7028]}, "method": {"name": "r²SCAN supercell at one k-point, searched from several starting structures in PBEsol, corrected for its size, and set against HSE06's band edges, with the energies of the states that are stable or nearly so from a larger supercell of 280 atoms", "program": "VASP 6.6.1, with our DFT code for the band edges and the permittivity, and pydefect 0.10.1 for the correction", "known_error": "Twenty donors' levels were 0.15 eV from measured ones on average, but the seven deeper than 0.1 eV were 0.4 off and the worst 1.4; formation energies were 0.5 eV off for Schottky and Frenkel pairs, nearly all in halides, and a like calculation of neutral oxygen vacancies was 0.8 eV off; those tests had no larger supercell."}, "notes": ["The remaining notes are on the crystal's structure and ground state.", "The gap in r²SCAN is typically 20 to 30% too narrow, by our tests."], "values": {"host_band_gap_eV": 5.93, "stable_charges": [1, -1], "transition_levels": [{"charges": "+1/-1", "above_valence_band_eV": 4.42, "below_conduction_band_eV": 1.5}], "formation_energy_with_fermi_level_at_valence_band_top_eV": {"+1": -2.69, "0": 1.84, "-1": 6.15}, "formation_energy_with_fermi_level_in_mid_gap_eV": 0.27, "growth_for_these_energies": {"favours_the_defect": "most", "chemical_potentials_from_elements_at_0_K_eV": {"F": -5.5, "O": -4.96}, "in_equilibrium_with": ["elemental Si", "solid CaF₂ from the Materials Project"]}, "capture_of_a_carrier": {"charge_before": -1, "captures": "hole", "zero_phonon_line_eV": 4.31, "relaxation_energy_eV": 1.62, "mean_phonon_energy_meV": 66, "huang_rhys_factor": null, "classical_barrier_to_nonradiative_capture_eV": 1.12, "emission_peak_if_radiative_eV": 2.69, "emission_width_at_300_K_eV": 0.83}}, "structure": {"cell": {"a": 11.206, "b": 6.748, "c": 5.075}, "sites": [["Ca", "4a", 0, 0, 0], ["Ca", "4c", 0.2193, 0.25, 0.4903], ["Si", "4c", 0.4036, 0.25, 0.9272], ["O", "4c", 0.0391, 0.25, 0.7028], ["O", "4c", 0.4073, 0.25, 0.2475], ["O", "8d", 0.1623, 0.5555, 0.297]], "relaxed_in": "r²SCAN", "starting_structure": "a measured one from the Crystallography Open Database"}, "ground_state": {"method": "r²SCAN", "program": "our DFT code", "energy_above_hull_meV_per_atom": 0, "magnetic_order": "none"}, "notes_on_the_results": {"notes": ["Charges from +1 to −1 were calculated, in a supercell of 112 atoms whose images lie 12.2 Å apart. There, at one mean-value k-point, away from Γ, VASP relaxed 34 defect structures with PBEsol, and then, with r²SCAN, the best at each charge that the defect held. A relaxation stops, often at its first step in the second functional, once it is predicted to gain under 4 meV more in the first or 8 meV in the second, and that gain is counted. One that runs out of steps may have up to 50 meV left. The size correction (after Kumagai and Oba) uses a static permittivity of 7.2 to 8.1 by axis. Each of three sites of O had its own search through the charges. The numbers here are for the site O1, on which the defect costs least in r²SCAN, to within 0.05 eV, at a charge of −1.", "Aligned by the mean electrostatic potential, HSE06's valence-band top lies 0.79 eV below r²SCAN's, and its conduction-band bottom 0.34 eV above r²SCAN's, whose gap is 4.80 eV with the supercell's settings. Unless it is said below, a deep level stays put while those edges move, so its depth changes by that edge's shift.", "With r²SCAN, VASP also relaxed the states that are stable or nearly so in a larger supercell, of 280 atoms whose images lie 16.6 Å apart, and corrected them likewise. That changed their energies by −0.01 eV at +1, −0.01 eV at 0 and −0.01 eV at −1. The results include those changes, while the structures, the relaxation that follows a capture and any other state's energy are the first cell's. Counting from the valence-band top, the first cell alone gave (+1/−1) at 4.42 eV.", "The level (+1/−1) takes more than one electron at once (negative U), and there the charge 0 lies 0.11 eV higher.", "At a charge of +1, it has 1 Si at 1.77 Å and 3 Ca at 2.43 Å, where O had 1 Si at 1.66 Å and 3 Ca at 2.30 Å. At a charge of −1, it has 4 Ca at 2.26 to 2.50 Å and 2 O at 2.69 Å, where O had 1 Si at 1.66 Å and 3 Ca at 2.30 Å (of which 1 Si is now 3.42 Å away), and lies 2.0 Å off the site.", "At a charge of −1 the defect can capture a hole from the valence-band top, which frees 4.31 eV. The atoms then move, by 8.0 amu^½ Å in mass-weighted distance, and give 1.62 eV to phonons, so the emission peaks at 2.69 eV. Of that relaxation, 0.38 eV is the correction for the cell's size, mostly for the ions' polarisation beyond it. The motion and its forces are only those within the cell. By the forces that set off that motion, the phonons' mean energy is 66 meV, and so the Huang–Rhys factor is 25. That makes the band 0.77 eV wide at half its height in the cold, and 0.83 eV at 300 K. The two states' parabolas cross 1.1 eV up, which is the classical barrier to capture without light. Any error in HSE06's gap passes into these energies. This capture is at the level (0/−1), 4.31 eV above the valence-band top and 1.62 eV below the conduction-band bottom. That isn't among the levels above, since the state at a charge of 0 misses being stable by 0.11 eV where it comes nearest. In that state, with one unpaired electron and 37% of the atoms' spin on one Si, it has 3 Ca at 2.21 Å, where O had 1 Si at 1.66 Å and 3 Ca at 2.30 Å (of which 1 Si is now 3.19 Å away), and lies 0.8 Å off the site, and one Si atom has moved 0.8 Å away from the defect's site. Stiff modes rule the phonons' mean energy, and far softer ones the atoms' motion, so that Huang–Rhys factor can't be trusted. The hole is taken from its band's edge, though by this method it first traps itself in this crystal, by 0.75 eV, which would lower the zero-phonon line by as much. In our tests in GaN, this method's emission peaks were 0.15 to 0.9 eV too low.", "The levels on the other sites are only for information, and are from r²SCAN's energies in the first supercell, counted from HSE06's valence-band top. On O3 it costs 0.18 eV less in mid-gap, and has (+1/−1) at 4.56 eV. On O2 it costs 0.28 eV more in mid-gap, and has (+1/−1) at 4.48 eV.", "F₂ and O₂ are taken as no richer than at 1000 K and 1 bar, and all else is at 0 K. With the Fermi level less than 2.69 eV above the valence-band top its energy is below zero, so it would form until it had pushed the Fermi level back.", "At a charge of −1 it has moved so far that it is really an interstitial beside a vacancy. Only the nearest neighbours are listed, so longer bonds may be left out. An element's sites are numbered in the order in which the structure lists them. HSE06 often makes so wide a gap too narrow, by a few tenths of an eV or, in the widest, by over 2 eV, so levels may lie further from one edge or both than is given, and one just inside the true gap may be missed. The edges' error also passes into the formation energies of charged states, and of those with a shallow or localised carrier."]}, "run_times": {"this_property": ["Our DFT code, r²SCAN single point (28 atoms, 24 k-points): 14 s on 4 vCPUs (AMD EPYC).", "Our DFT code, HSE06 single point with band energies (28 atoms, 18 k-points, bands at 8 k-points): 2.5 min on 16 vCPUs (AMD EPYC).", "Our DFT code, r²SCAN single point with band energies (28 atoms, 64 k-points, bands at 4 k-points): 24 s on 4 vCPUs (AMD EPYC).", "Our DFT code, r²SCAN DFPT Γ-point phonons, permittivity and Born charges with their ground state (28 atoms, 24 k-points, further k-points of its own for the field's response): 63 s on 16 vCPUs (AMD EPYC).", "pydefect, finite-size charge corrections, 37 runs: 2 to 3 s each on 4 vCPUs, summing to 83 s.", "Its runs, timed or not, include those on the perfect crystal, and any on an element, but not those behind its hull of competing phases."]}}